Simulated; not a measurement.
{"formula": "C11H12N4O", "space_group": "P-1", "property": "refractive index and optical absorption", "method": {"name": "r²SCAN+rVV10 by independent particles, moved to HSE06's gap, without excitons, local fields, phonons or spin–orbit coupling", "program": "dft", "known_error": "In our tests on three crystals of molecules or rare-gas atoms the refractive index was 6 to 9% too high, partly because their relaxed cells are denser than the measured ones."}, "notes": ["Local fields, which are strong in a molecule or a molecular ion, would lower the index most along its bonds, and can halve the birefringence, though they hardly changed a carbonate's.", "The onsets rest on HSE06's gap, which is too narrow in such crystals, and leave out excitons, which lower a real edge and so take back much of that error, or reverse it. In our two tests, that gap lay 0.3 and 0.4 eV above the measured edge of absorption.", "Coordinates of k are in the reciprocal axes of the conventional cell.", "The remaining notes are on the crystal's structure and ground state.", "In a crystal of molecules, the gap in r²SCAN+rVV10 was typically 35 to 45% narrower than by G₀W₀ in our tests."], "structure": {"cell": {"a": 7.414, "b": 8.287, "c": 8.352, "alpha": 99.48, "beta": 99.94, "gamma": 89.25}, "sites": [["C", "2i", -0.007, 0.2504, 0.0621], ["C", "2i", 0.088, 0.3369, 0.3666], ["C", "2i", 0.127, 0.2186, 0.9435], ["C", "2i", 0.1681, 0.2598, 0.4943], ["C", "2i", 0.1982, 0.099, 0.4183], ["C", "2i", 0.2754, 0.9624, 0.4958], ["C", "2i", 0.285, 0.3403, 0.9802], ["C", "2i", 0.2923, 0.8077, 0.4035], ["C", "2i", 0.3575, 0.6803, 0.4843], ["C", "2i", 0.3897, 0.8674, 0.7363], ["C", "2i", 0.4043, 0.709, 0.6553], ["H", "2i", 0.0554, 0.6244, 0.9287], ["H", "2i", 0.0423, 0.4604, 0.3627], ["H", "2i", 0.0541, 0.221, 0.8182], ["H", "2i", 0.1247, 0.8328, 0.9824], ["H", "2i", 0.1794, 0.0948, 0.9401], ["H", "2i", 0.204, 0.3122, 0.6225], ["H", "2i", 0.2541, 0.7894, 0.2707], ["H", "2i", 0.3695, 0.5597, 0.414], ["H", "2i", 0.4045, 0.1947, 0.8085], ["H", "2i", 0.4309, 0.8963, 0.8695], ["H", "2i", 0.4551, 0.6132, 0.7245], ["H", "2i", 0.4714, 0.6221, 0.0938], ["O", "2i", 0.2843, 0.47, 0.0789], ["N", "2i", 0.0744, 0.2258, 0.2271], ["N", "2i", 0.1404, 0.0801, 0.2549], ["N", "2i", 0.3276, 0.9918, 0.6603], ["N", "2i", 0.4221, 0.2974, 0.8974]], "relaxed_in": "r²SCAN+rVV10", "starting_structure": "a measured one from the Crystallography Open Database"}, "values": {"refractive_index_at_long_wavelengths": 1.78, "electronic_permittivity": 3.15, "refractive_index_at_589_nm": 1.83, "refractive_index_at_589_nm_by_polarisation": {"at 18° from a": 1.56, "at 39° from c": 1.88, "at 35° from b": 2.01}, "birefringence_at_long_wavelengths": 0.379, "birefringence_at_589_nm": 0.45, "abbe_number": 20, "onset_of_direct_absorption_at_1_per_μm_eV": 4.16, "onset_above_band_gap_eV": 0.06, "onset_of_direct_absorption_at_10_per_μm_eV": 4.28, "direct_absorption_at_589_nm_per_μm": 0, "efficiency_of_an_ideal_solar_cell_0.5_μm_thick_by_direct_absorption_percent": 0.0}, "ground_state": {"method": "r²SCAN+rVV10", "program": "dft", "energy_above_hull_meV_per_atom": 188, "magnetic_order": "none"}, "notes_on_the_results": {"notes": ["Every transition is moved up by 0.75 eV, which makes the least direct gap 4.16 eV, as in HSE06. The band gap in HSE06 is 4.10 eV, and without phonons nothing is absorbed between the two.", "The transition across r²SCAN+rVV10's least direct gap, at the zone-boundary point k = (0.5, −0.5, 0), is forbidden or nearly so: its Kane energy 2|p|²/m is under 0.01 eV. The first transition at that point whose mean Kane energy is 1 eV or more lies 0.17 eV higher.", "Some polarisation reaches 1 per μm at 4.16 eV, and at 5.01 eV all of them do, a spread of 0.85 eV. The first polarisation lies at 34° from b and the last at 25° from a, 75° apart.", "Up to 11 eV, the mean ε₂, smoothed by 0.1 eV, has 5 peaks, of which the lowest in energy and the most prominent are 3.8 at 4.6 eV, 3.7 at 6.3 eV, 3.8 at 6.8 eV and 1.2 at 9.3 eV.", "The remaining notes are on the crystal's structure and ground state.", "Its volume ends 7% smaller than in the measured structure from which it began. The calculation leaves out thermal and zero-point expansion."]}, "run_times": {"this_property": ["HSE06 single point with band energies (56 atoms, 12 k-points, bands at 8 k-points): 51 s on 16 vCPUs (Intel Xeon).", "r²SCAN+rVV10 single point with independent-particle optics (56 atoms, 36 k-points, 18-point k-mesh for the optics, 209 bands, k·p interpolation between the k-points): 21 s on 16 vCPUs (AMD EPYC).", "r²SCAN+rVV10 single point with independent-particle optics (56 atoms, 36 k-points, 1 k-point for the optics, 76 empty bands): 27 s on 16 vCPUs (AMD EPYC).", "Together these used 26 vCPU-minutes."]}}